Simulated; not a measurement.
{"formula": "CaPd2In", "space_group": "P6_3/mmc", "property": "optical response and colour of a metal", "method": {"name": "r²SCAN", "program": "dft", "known_error": "In our tests on 21 metals, its reflectance near 633 nm missed the measured one by 4 percentage points in the median, but by 19 to 28 in copper, TiN and AuAl₂, and in an earlier test by 38 in VN."}, "notes": ["The spectrum is that of independent particles, without local fields or spin–orbit coupling. The free electrons' damping isn't calculated, but taken as 0.1 eV. The transitions between bands are smeared by 0.1 eV, and their lifetimes, which would smooth peaks and dips, are left out.", "A reflectance is a flat surface's at normal incidence, and the colour is that of its mirror reflection in daylight. They and ε are means over polarisations. The film is free-standing and has that mean ε, and the sunlight is AM1.5G. The sphere is far smaller than the wavelength, and a value for a range is a mean over photon energy.", "The lowest plasmon is taken as the first energy at which ε₁ rises through zero with an ε₂ under 2, or under 5 if that zero is sharp. The strongest peak of energy loss can lie far higher. Over 8 eV ε₁ often grazes zero, so the plasmon can be many eV wide, and another zero could have counted. Its energy hasn't been tested against measurement."], "caution": "The crystal's structure or ground state is in some doubt; see the notes after the results.", "values": {"unscreened_plasma_energy_of_free_electrons_eV": 5.87, "least_unscreened_plasma_energy_over_polarisations_eV": 4.46, "polarisation_of_plasmon_and_onset": "across c", "lowest_plasmon_eV": 10.47, "interband_onset_eV": null, "reflectance_percent": {"450 nm": 48, "550 nm": 50, "633 nm": 61, "650 nm": 65}, "permittivity_at_633_nm": {"ε1": -4.5, "ε2": 7.5}, "interband_ε2": {"0.5 eV": 95, "0.75 eV": 29, "1 eV": 11, "1.25 eV": 5.9, "1.5 eV": 5.1, "2 eV": 7.4, "3 eV": 6.4, "5 eV": 4.1}, "plasmonic_quality_−ε1/ε2_at_633_nm": 0.6, "colour_CIELAB": {"L*": 77, "a*": 3, "b*": 4, "C*": 5}, "sunlight_absorbed_by_an_opaque_piece_percent": 31, "daylight_through_a_10_nm_film_percent": 43, "width_of_hyperbolic_range_eV": 0.0, "absorption_of_a_small_sphere_in_water_um2_per_um3": {"400 to 700 nm": 32, "700 to 1350 nm": 5.4}, "mean_interband_ε2_from_800_to_2500_nm": 21}, "structure": {"cell": {"a": 4.581, "c": 9.104}, "sites": [["Ca", "2c", "1/3", "2/3", 0.25], ["Pd", "4f", "1/3", "2/3", 0.5773], ["In", "2a", 0, 0, 0]], "relaxed_in": "r²SCAN", "starting_structure": "a calculated one from the Open Quantum Materials Database"}, "ground_state": {"method": "r²SCAN", "program": "dft", "energy_above_hull_meV_per_atom": 10, "magnetic_order": "none"}, "notes_on_the_results": {"notes": ["The free electrons' plasma energy is 5.87 eV (6.5 across c and 4.5 along c). The plasmon is given for light polarised across c, where the crystal conducts best. That polarisation's ε₁ first rises through zero at 6.78 eV, but with an ε₂ of 2.3 that is too damped to count as a plasmon. With such a loss a zero counts only if its width is under a fifth of its energy, and this one's width is 1.70 eV. The lowest zero that is sharp, or has little loss, is the plasmon at 10.47 eV.", "Up to 8 eV, the mean ε₂ of the transitions between bands has a local peak of 8.8 at 2.3 eV. For light polarised across c, the ε₂ of the transitions between bands is already over 1 at 0.3 eV, the lowest energy that is looked at, so no onset is given. A clear window, in which it stays under 1 just above the plasmon, is looked for only where the plasmon lies under 5 eV.", "At 633 nm, by axis, ε is −6.5 + 4.6i across c and −0.66 + 13i along c. Depending on the polarisation, it reflects 68% across c and 48% along c, a contrast of 20 points.", "The absorption of a small sphere of it in water has no strong, clear peak between 0.5 and 5 eV, but rises to 81 μm² per μm³ by 5 eV. The sphere's plasmon needs ε₁ near −3.5 and a small ε₂.", "From 3.86 eV to 5.19 eV, ε₁ is negative for one polarisation and positive for another, and that is the widest of several such stretches. But to count as hyperbolic it has to be larger in size than ε₂ in both, and no such range is 0.05 eV wide. Within that stretch it comes nearest at 4.44 eV, where ε is −2.3 + 4.7i across c and 1.2 + 4.7i along c.", "The remaining notes are on the crystal's structure and ground state.", "Learned potentials relaxed some other structures of this formula and put them higher, and DFT didn't calculate them, so one may still be lower."]}, "run_times": {"this_property": ["r²SCAN single point with independent-particle optics (8 atoms, 500 k-points, 78 empty bands): 37 min on 4 vCPUs (AMD EPYC)."]}}